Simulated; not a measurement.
{"material": "amorphous La₀.₈Ga₀.₂O₁.₅ on 4H-SiC", "family": "amorphous insulators on GaN and silicon carbide", "design": {"channel": "4H-SiC", "host": "La", "guest": "Ga", "share": 0.2, "nitrogen": 0}, "what": "one periodic stack of amorphous La₀.₈Ga₀.₂O₁.₅ and 4H-SiC(0001), with two interfaces", "formula": "Ga7La29C120H24O66Si120", "method": "Quenched from the melt with the learned potential PET-MAD, and partly relaxed in r²SCAN with the channel's inner planes held. The barriers use this stack's line-up, HSE06 edges for the channel, and dielectric-dependent PBE0 edges for the vibrating glass. The channel is two mirrored halves, whose backs are capped with hydrogen and face each other across a gap.", "check_against_measurements": {"summary": "Barriers for holes were compared with 18 photoemission values from three groups, mostly of simple oxides on GaN. A change of insulator within one group's values was 0.63 eV off, against 1.03 eV for predicting no change, but among the metal oxides alone it was hardly better than predicting no change. Barriers for electrons failed the same check (1.6 eV off, no better than no change), and oxynitrides, the interface's own dipole and the other properties are unchecked.", "properties": {"barrier for holes": {"bar": "missed, with an error in a change of 0.63 eV, where 0.5 was allowed and predicting no change gives 1.03", "least_change_taken_as_resolved": "0.65 eV"}}, "failed": {"barrier for electrons": "an error in a change of 1.63 eV, against a bar of 0.50 and 1.60 for predicting no change"}}, "known_limit": "Against 12 measured cases on GaN and SiC, ten of this method's conduction edges were within about 0.8 eV, as often high as low. MgO's was about 3 eV too low, and that of an oxide of Al and Ti 1.5 eV too high. So a change in the barrier for electrons between insulators was no better than predicting none.", "caveats": ["By our own rule, a cell is partly crystallised if its cations' strongest Bragg peak is over half a perfect crystal's. Glassy ones have 0.15 to 0.4 of it, and some lie between.", "The hybrid's gaps of these glasses can miss those of real films by about 2 eV either way. Silica's is 9.9 eV against a measured 8.9 (Afanas'ev and Stesmans, 2000), and MgO's barriers on GaN are 2.3 eV for holes and 0.1 for electrons, against a measured 1.2 and 2.8 (Supardan and colleagues, 2019)."], "quench_ps": 13.8, "partly_crystallised": false, "strongest_bragg_peak_of_the_cations": 0.324, "barriers_ev": {"electrons": 1.106, "holes": 0.927}, "r2scan_gap_at_one_k_point_ev": 0.938, "largest_force_left_ev_angstrom": 0.095, "structure_from_learned_potential": {"lattice_angstrom": [[9.228, 5.328, 0.0], [-9.228, 5.328, 0.0], [0.0, 0.0, 46.036]], "sites_fractional": [["Si", 0.0026, 0.5017, 0.5964], ["Si", 0.169, 0.8355, 0.597], ["Si", 0.0003, 0.0006, 0.5862], ["Si", 0.1586, 0.3247, 0.5943], ["Si", 0.3326, 0.6677, 0.5967], ["Si", 0.3301, 0.163, 0.5953], ["Si", 0.4963, 0.4984, 0.5973], ["Si", 0.6635, 0.8357, 0.595], ["Si", 0.5008, 0.002, 0.5966], ["Si", 0.6687, 0.3367, 0.5967], ["Si", 0.8304, 0.6692, 0.5985], ["Si", 0.8336, 0.1716, 0.5923], ["C", 0.1672, 0.6688, 0.5822], ["C", 0.3336, 0.9994, 0.5817], ["C", 0.1669, 0.1653, 0.5795], ["C", 0.3289, 0.4971, 0.5827], ["C", 0.498, 0.8343, 0.5816], ["C", 0.4987, 0.3329, 0.5825], ["C", 0.6646, 0.6673, 0.5828], ["C", 0.833, 0.0017, 0.5809], ["C", 0.6649, 0.1685, 0.5814], ["C", 0.8351, 0.5046, 0.583], ["C", 0.9989, 0.8322, 0.5824], ["C", 0.9995, 0.3357, 0.5803], ["Si", 0.1672, 0.6672, 0.5413], ["Si", 0.334, 0.9996, 0.541], ["Si", 0.1678, 0.1673, 0.539], ["Si", 0.3328, 0.5001, 0.5413], ["Si", 0.4987, 0.833, 0.5409], ["Si", 0.5002, 0.3334, 0.5414], ["Si", 0.6657, 0.6658, 0.5414], ["Si", 0.8325, 0.0004, 0.5394], ["Si", 0.6663, 0.1673, 0.5406], ["Si", 0.8333, 0.5009, 0.5416], ["Si", 0.9997, 0.8317, 0.5403], ["Si", 0.9998, 0.3345, 0.5401], ["C", 0.1667, 0.5, 0.527], ["C", 0.3333, 0.8333, 0.527], ["C", 0.1667, 1.0, 0.527], ["C", 0.3333, 0.3333, 0.527], ["C", 0.5, 0.6667, 0.527], ["C", 0.5, 0.1667, 0.527], ["C", 0.6667, 0.5, 0.527], ["C", 0.8333, 0.8333, 0.527], ["C", 0.6667, 1.0, 0.527], ["C", 0.8333, 0.3333, 0.527], ["C", 0.0, 0.6667, 0.527], ["C", 0.0, 0.1667, 0.527], ["Si", 0.1667, 0.5, 0.4859], ["Si", 0.3333, 0.8333, 0.4859], ["Si", 0.1667, 1.0, 0.4859], ["Si", 0.3333, 0.3333, 0.4859], ["Si", 0.5, 0.6667, 0.4859], ["Si", 0.5, 0.1667, 0.4859], ["Si", 0.6667, 0.5, 0.4859], ["Si", 0.8333, 0.8333, 0.4859], ["Si", 0.6667, 1.0, 0.4859], ["Si", 0.8333, 0.3333, 0.4859], ["Si", 0.0, 0.6667, 0.4859], ["Si", 0.0, 0.1667, 0.4859], ["C", 0.1667, 0.6667, 0.4722], ["C", 0.3333, 0.0, 0.4722], ["C", 0.1667, 0.1667, 0.4722], ["C", 0.3333, 0.5, 0.4722], ["C", 0.5, 0.8333, 0.4722], ["C", 0.5, 0.3333, 0.4722], ["C", 0.6667, 0.6667, 0.4722], ["C", 0.8333, 0.0, 0.4722], ["C", 0.6667, 0.1667, 0.4722], ["C", 0.8333, 0.5, 0.4722], ["C", 0.0, 0.8333, 0.4722], ["C", 0.0, 0.3333, 0.4722], ["Si", 0.1667, 0.6667, 0.4312], ["Si", 0.3333, 0.0, 0.4312], ["Si", 0.1667, 0.1667, 0.4312], ["Si", 0.3333, 0.5, 0.4312], ["Si", 0.5, 0.8333, 0.4312], ["Si", 0.5, 0.3333, 0.4312], ["Si", 0.6667, 0.6667, 0.4312], ["Si", 0.8333, 0.0, 0.4312], ["Si", 0.6667, 0.1667, 0.4312], ["Si", 0.8333, 0.5, 0.4312], ["Si", 0.0, 0.8333, 0.4312], ["Si", 0.0, 0.3333, 0.4312], ["C", 1.0, 0.5, 0.4176], ["C", 0.1667, 0.8333, 0.4176], ["C", 0.0, 0.0, 0.4176], ["C", 0.1667, 0.3333, 0.4176], ["C", 0.3333, 0.6667, 0.4176], ["C", 0.3333, 0.1667, 0.4176], ["C", 0.5, 0.5, 0.4176], ["C", 0.6667, 0.8333, 0.4176], ["C", 0.5, 1.0, 0.4176], ["C", 0.6667, 0.3333, 0.4176], ["C", 0.8333, 0.6667, 0.4176], ["C", 0.8333, 0.1667, 0.4176], ["Si", 1.0, 0.5, 0.3765], ["Si", 0.1667, 0.8333, 0.3765], ["Si", 0.0, 0.0, 0.3765], ["Si", 0.1667, 0.3333, 0.3765], ["Si", 0.3333, 0.6667, 0.3765], ["Si", 0.3333, 0.1667, 0.3765], ["Si", 0.5, 0.5, 0.3765], ["Si", 0.6667, 0.8333, 0.3765], ["Si", 0.5, 1.0, 0.3765], ["Si", 0.6667, 0.3333, 0.3765], ["Si", 0.8333, 0.6667, 0.3765], ["Si", 0.8333, 0.1667, 0.3765], ["C", 0.1667, 0.6667, 0.3628], ["C", 0.3333, 0.0, 0.3628], ["C", 0.1667, 0.1667, 0.3628], ["C", 0.3333, 0.5, 0.3628], ["C", 0.5, 0.8333, 0.3628], ["C", 0.5, 0.3333, 0.3628], ["C", 0.6667, 0.6667, 0.3628], ["C", 0.8333, 0.0, 0.3628], ["C", 0.6667, 0.1667, 0.3628], ["C", 0.8333, 0.5, 0.3628], ["C", 0.0, 0.8333, 0.3628], ["C", 0.0, 0.3333, 0.3628], ["H", 0.1667, 0.6667, 0.3396], ["H", 0.3333, 0.0, 0.3396], ["H", 0.1667, 0.1667, 0.3396], ["H", 0.3333, 0.5, 0.3396], ["H", 0.5, 0.8333, 0.3396], ["H", 0.5, 0.3333, 0.3396], ["H", 0.6667, 0.6667, 0.3396], ["H", 0.8333, 0.0, 0.3396], ["H", 0.6667, 0.1667, 0.3396], ["H", 0.8333, 0.5, 0.3396], ["H", 0.0, 0.8333, 0.3396], ["H", 0.0, 0.3333, 0.3396], ["Si", 0.0022, 0.5, 0.0017], ["Si", 0.1677, 0.8341, 0.0026], ["Si", 0.9984, 0.9984, 0.9991], ["Si", 0.1623, 0.3285, 0.9995], ["Si", 0.3372, 0.6676, 0.0006], ["Si", 0.3248, 0.1615, 0.9999], ["Si", 0.5001, 0.4974, 0.9973], ["Si", 0.6668, 0.8356, 0.9969], ["Si", 0.4998, 0.0041, 0.9984], ["Si", 0.667, 0.333, 0.9995], ["Si", 0.8355, 0.6662, 0.9985], ["Si", 0.8318, 0.1711, 0.9995], ["C", 0.1692, 0.6667, 0.0147], ["C", 0.3336, 0.0008, 0.0143], ["C", 0.1625, 0.1643, 0.0142], ["C", 0.3336, 0.498, 0.0126], ["C", 0.5017, 0.8361, 0.0127], ["C", 0.4966, 0.3311, 0.0125], ["C", 0.6664, 0.6667, 0.0117], ["C", 0.8321, 0.0012, 0.0124], ["C", 0.6651, 0.1666, 0.0139], ["C", 0.8347, 0.5006, 0.0136], ["C", 0.9993, 0.833, 0.0139], ["C", 0.9996, 0.3335, 0.0143], ["Si", 0.1673, 0.6666, 0.0553], ["Si", 0.334, 0.0007, 0.0549], ["Si", 0.1658, 0.1662, 0.0547], ["Si", 0.3338, 0.4994, 0.0541], ["Si", 0.501, 0.8343, 0.054], ["Si", 0.4999, 0.3332, 0.0539], ["Si", 0.6664, 0.6668, 0.0535], ["Si", 0.8328, 0.9999, 0.0538], ["Si", 0.6662, 0.1669, 0.0545], ["Si", 0.8328, 0.4996, 0.0546], ["Si", 0.9993, 0.8334, 0.0547], ["Si", 0.9998, 0.333, 0.0549], ["C", 0.1667, 0.5, 0.0682], ["C", 0.3333, 0.8333, 0.0682], ["C", 0.1667, 1.0, 0.0682], ["C", 0.3333, 0.3333, 0.0682], ["C", 0.5, 0.6667, 0.0682], ["C", 0.5, 0.1667, 0.0682], ["C", 0.6667, 0.5, 0.0682], ["C", 0.8333, 0.8333, 0.0682], ["C", 0.6667, 1.0, 0.0682], ["C", 0.8333, 0.3333, 0.0682], ["C", 0.0, 0.6667, 0.0682], ["C", 0.0, 0.1667, 0.0682], ["Si", 0.1667, 0.5, 0.1094], ["Si", 0.3333, 0.8333, 0.1094], ["Si", 0.1667, 1.0, 0.1094], ["Si", 0.3333, 0.3333, 0.1094], ["Si", 0.5, 0.6667, 0.1094], ["Si", 0.5, 0.1667, 0.1094], ["Si", 0.6667, 0.5, 0.1094], ["Si", 0.8333, 0.8333, 0.1094], ["Si", 0.6667, 1.0, 0.1094], ["Si", 0.8333, 0.3333, 0.1094], ["Si", 0.0, 0.6667, 0.1094], ["Si", 0.0, 0.1667, 0.1094], ["C", 0.1667, 0.6667, 0.1231], ["C", 0.3333, 0.0, 0.1231], ["C", 0.1667, 0.1667, 0.1231], ["C", 0.3333, 0.5, 0.1231], ["C", 0.5, 0.8333, 0.1231], ["C", 0.5, 0.3333, 0.1231], ["C", 0.6667, 0.6667, 0.1231], ["C", 0.8333, 0.0, 0.1231], ["C", 0.6667, 0.1667, 0.1231], ["C", 0.8333, 0.5, 0.1231], ["C", 0.0, 0.8333, 0.1231], ["C", 0.0, 0.3333, 0.1231], ["Si", 0.1667, 0.6667, 0.1641], ["Si", 0.3333, 0.0, 0.1641], ["Si", 0.1667, 0.1667, 0.1641], ["Si", 0.3333, 0.5, 0.1641], ["Si", 0.5, 0.8333, 0.1641], ["Si", 0.5, 0.3333, 0.1641], ["Si", 0.6667, 0.6667, 0.1641], ["Si", 0.8333, 0.0, 0.1641], ["Si", 0.6667, 0.1667, 0.1641], ["Si", 0.8333, 0.5, 0.1641], ["Si", 0.0, 0.8333, 0.1641], ["Si", 0.0, 0.3333, 0.1641], ["C", 1.0, 0.5, 0.1776], ["C", 0.1667, 0.8333, 0.1776], ["C", 0.0, 0.0, 0.1776], ["C", 0.1667, 0.3333, 0.1776], ["C", 0.3333, 0.6667, 0.1776], ["C", 0.3333, 0.1667, 0.1776], ["C", 0.5, 0.5, 0.1776], ["C", 0.6667, 0.8333, 0.1776], ["C", 0.5, 1.0, 0.1776], ["C", 0.6667, 0.3333, 0.1776], ["C", 0.8333, 0.6667, 0.1776], ["C", 0.8333, 0.1667, 0.1776], ["Si", 1.0, 0.5, 0.2188], ["Si", 0.1667, 0.8333, 0.2188], ["Si", 0.0, 0.0, 0.2188], ["Si", 0.1667, 0.3333, 0.2188], ["Si", 0.3333, 0.6667, 0.2188], ["Si", 0.3333, 0.1667, 0.2188], ["Si", 0.5, 0.5, 0.2188], ["Si", 0.6667, 0.8333, 0.2188], ["Si", 0.5, 1.0, 0.2188], ["Si", 0.6667, 0.3333, 0.2188], ["Si", 0.8333, 0.6667, 0.2188], ["Si", 0.8333, 0.1667, 0.2188], ["C", 0.1667, 0.6667, 0.2325], ["C", 0.3333, 0.0, 0.2325], ["C", 0.1667, 0.1667, 0.2325], ["C", 0.3333, 0.5, 0.2325], ["C", 0.5, 0.8333, 0.2325], ["C", 0.5, 0.3333, 0.2325], ["C", 0.6667, 0.6667, 0.2325], ["C", 0.8333, 0.0, 0.2325], ["C", 0.6667, 0.1667, 0.2325], ["C", 0.8333, 0.5, 0.2325], ["C", 0.0, 0.8333, 0.2325], ["C", 0.0, 0.3333, 0.2325], ["H", 0.1667, 0.6667, 0.2557], ["H", 0.3333, 0.0, 0.2557], ["H", 0.1667, 0.1667, 0.2557], ["H", 0.3333, 0.5, 0.2557], ["H", 0.5, 0.8333, 0.2557], ["H", 0.5, 0.3333, 0.2557], ["H", 0.6667, 0.6667, 0.2557], ["H", 0.8333, 0.0, 0.2557], ["H", 0.6667, 0.1667, 0.2557], ["H", 0.8333, 0.5, 0.2557], ["H", 0.0, 0.8333, 0.2557], ["H", 0.0, 0.3333, 0.2557], ["O", 0.1913, 0.4288, 0.7394], ["O", 0.923, 0.4807, 0.88], ["La", 0.6263, 0.4384, 0.7329], ["La", 0.0603, 0.9296, 0.6719], ["O", 0.6763, 0.4342, 0.7816], ["La", 0.6685, 0.0194, 0.8374], ["O", 0.149, 0.315, 0.9647], ["O", 0.3625, 0.0212, 0.9092], ["O", 0.5017, 0.1747, 0.7417], ["O", 0.867, 0.6542, 0.8311], ["O", 0.6694, 0.7854, 0.8437], ["La", 0.2456, 0.4186, 0.7891], ["O", 0.8644, 0.4687, 0.7337], ["O", 0.0128, 0.4916, 0.6311], ["La", 0.8708, 0.4987, 0.6708], ["O", 0.831, 0.1901, 0.9647], ["O", 0.6729, 0.8613, 0.6293], ["O", 0.6757, 0.3389, 0.6317], ["O", 0.5654, 0.9703, 0.6943], ["O", 0.2395, 0.3605, 0.847], ["La", 0.7124, 0.4497, 0.8587], ["Ga", 0.0804, 0.6718, 0.8799], ["O", 0.8016, 0.8981, 0.9029], ["La", 0.1113, 0.6133, 0.734], ["La", 0.4912, 0.2447, 0.9341], ["O", 0.6817, 0.4419, 0.9101], ["O", 0.3771, 0.3351, 0.9031], ["O", 0.3152, 0.2521, 0.7741], ["Ga", 0.6133, 0.1325, 0.7171], ["O", 0.526, 0.0382, 0.8003], ["La", 0.1214, 0.9334, 0.9274], ["O", 0.0521, 0.3412, 0.9064], ["O", 0.4935, 0.4984, 0.6325], ["O", 0.4999, 0.0164, 0.9634], ["O", 0.8352, 0.6854, 0.6336], ["La", 0.202, 0.451, 0.662], ["La", 0.8283, 0.3269, 0.7795], ["O", 0.7451, 0.1293, 0.7426], ["O", 0.0756, 0.7249, 0.6904], ["O", 0.0129, 0.9191, 0.7962], ["La", 0.3393, 0.8519, 0.6692], ["O", 0.0702, 0.0392, 0.7173], ["La", 0.4745, 0.2399, 0.8044], ["Ga", 0.9331, 0.0372, 0.7978], ["O", 0.9716, 0.3114, 0.6839], ["O", 0.2435, 0.8262, 0.7612], ["La", 0.9262, 0.1097, 0.9283], ["La", 0.8538, 0.3809, 0.927], ["La", 0.4189, 0.6399, 0.8545], ["La", 0.0101, 0.3427, 0.8572], ["La", 0.5129, 0.875, 0.7678], ["O", 0.3848, 0.1605, 0.8531], ["La", 0.2932, 0.4656, 0.9283], ["La", 0.5348, 0.9097, 0.9213], ["La", 0.9236, 0.8843, 0.8604], ["O", 0.4617, 0.8987, 0.8662], ["La", 0.2458, 0.0406, 0.7438], ["O", 0.9972, 0.9906, 0.9638], ["Ga", 0.3721, 0.5302, 0.7214], ["O", 0.6648, 0.8398, 0.9614], ["O", 0.4235, 0.673, 0.7999], ["O", 0.1721, 0.8276, 0.967], ["O", 0.0583, 0.5211, 0.7851], ["O", 0.3047, 0.1515, 0.6296], ["O", 0.1275, 0.2816, 0.628], ["O", 0.8465, 0.6648, 0.9636], ["O", 0.5112, 0.0109, 0.6316], ["O", 0.1613, 0.8531, 0.8575], ["Ga", 0.1738, 0.6743, 0.9504], ["O", 0.1654, 0.604, 0.8487], ["O", 0.7046, 0.5564, 0.6882], ["O", 0.1657, 0.8413, 0.6317], ["O", 0.9196, 0.0914, 0.8367], ["O", 0.7688, 0.2857, 0.8317], ["O", 0.7242, 0.1462, 0.9065], ["O", 0.0191, 0.5119, 0.9658], ["O", 0.3331, 0.6694, 0.9644], ["O", 0.4839, 0.6699, 0.9044], ["O", 0.4969, 0.4878, 0.9616], ["O", 0.1091, 0.0858, 0.8889], ["La", 0.7559, 0.097, 0.6596], ["La", 0.9785, 0.1836, 0.7259], ["O", 0.6665, 0.268, 0.6881], ["O", 0.955, 0.74, 0.8983], ["O", 0.8441, 0.9518, 0.6763], ["La", 0.4674, 0.2773, 0.6649], ["Ga", 0.2725, 0.2362, 0.871], ["Ga", 0.3475, 0.9841, 0.8698], ["O", 0.0021, 0.214, 0.7791], ["O", 0.1995, 0.6922, 0.9119], ["O", 0.7319, 0.9248, 0.789], ["O", 0.5293, 0.601, 0.7457], ["La", 0.6793, 0.6686, 0.8006], ["O", 0.5334, 0.4711, 0.8287], ["O", 0.3337, 0.6695, 0.632], ["O", 0.3032, 0.145, 0.9649], ["La", 0.6441, 0.7035, 0.6666], ["La", 0.7031, 0.6744, 0.9273], ["La", 0.1015, 0.7335, 0.8104], ["O", 0.3049, 0.0412, 0.6889], ["O", 0.324, 0.6517, 0.7], ["O", 0.3821, 0.4144, 0.6925]]}, "structure_after_r2scan": {"lattice_angstrom": [[9.228, 5.328, 0.0], [-9.228, 5.328, 0.0], [0.0, 0.0, 46.036]], "sites_fractional": [["Si", 0.0004, 0.5007, 0.5959], ["Si", 0.1668, 0.833, 0.5979], ["Si", 0.0023, 0.0, 0.5874], ["Si", 0.1627, 0.3266, 0.595], ["Si", 0.3301, 0.6637, 0.5965], ["Si", 0.3286, 0.1611, 0.595], ["Si", 0.496, 0.4955, 0.5976], ["Si", 0.6598, 0.8298, 0.5959], ["Si", 0.4961, 0.9969, 0.5965], ["Si", 0.6662, 0.3344, 0.5974], ["Si", 0.8289, 0.6656, 0.5984], ["Si", 0.8342, 0.1704, 0.586], ["C", 0.1653, 0.6668, 0.5822], ["C", 0.3318, 0.9971, 0.5817], ["C", 0.1659, 0.1655, 0.5796], ["C", 0.3301, 0.4961, 0.5825], ["C", 0.4969, 0.8317, 0.5818], ["C", 0.4984, 0.3307, 0.5825], ["C", 0.6638, 0.6651, 0.5829], ["C", 0.8321, 0.9993, 0.5817], ["C", 0.6646, 0.1658, 0.582], ["C", 0.8325, 0.5009, 0.583], ["C", 0.9976, 0.8307, 0.5827], ["C", 0.0009, 0.3348, 0.5803], ["Si", 0.1669, 0.6674, 0.5414], ["Si", 0.3331, 0.9984, 0.5412], ["Si", 0.1678, 0.1671, 0.5393], ["Si", 0.3332, 0.4996, 0.5415], ["Si", 0.4979, 0.8317, 0.5412], ["Si", 0.5003, 0.3335, 0.5416], ["Si", 0.665, 0.665, 0.5417], ["Si", 0.8326, 0.999, 0.539], ["Si", 0.6654, 0.167, 0.54], ["Si", 0.8326, 0.5008, 0.5417], ["Si", 0.0001, 0.8321, 0.5405], ["Si", 0.0011, 0.3351, 0.5394], ["C", 0.1667, 0.5, 0.527], ["C", 0.3333, 0.8333, 0.527], ["C", 0.1667, 1.0, 0.527], ["C", 0.3333, 0.3333, 0.527], ["C", 0.5, 0.6667, 0.527], ["C", 0.5, 0.1667, 0.527], ["C", 0.6667, 0.5, 0.527], ["C", 0.8333, 0.8333, 0.527], ["C", 0.6667, 1.0, 0.527], ["C", 0.8333, 0.3333, 0.527], ["C", 0.0, 0.6667, 0.527], ["C", 0.0, 0.1667, 0.527], ["Si", 0.1667, 0.5, 0.4859], ["Si", 0.3333, 0.8333, 0.4859], ["Si", 0.1667, 1.0, 0.4859], ["Si", 0.3333, 0.3333, 0.4859], ["Si", 0.5, 0.6667, 0.4859], ["Si", 0.5, 0.1667, 0.4859], ["Si", 0.6667, 0.5, 0.4859], ["Si", 0.8333, 0.8333, 0.4859], ["Si", 0.6667, 1.0, 0.4859], ["Si", 0.8333, 0.3333, 0.4859], ["Si", 0.0, 0.6667, 0.4859], ["Si", 0.0, 0.1667, 0.4859], ["C", 0.1667, 0.6667, 0.4722], ["C", 0.3333, 0.0, 0.4722], ["C", 0.1667, 0.1667, 0.4722], ["C", 0.3333, 0.5, 0.4722], ["C", 0.5, 0.8333, 0.4722], ["C", 0.5, 0.3333, 0.4722], ["C", 0.6667, 0.6667, 0.4722], ["C", 0.8333, 0.0, 0.4722], ["C", 0.6667, 0.1667, 0.4722], ["C", 0.8333, 0.5, 0.4722], ["C", 0.0, 0.8333, 0.4722], ["C", 0.0, 0.3333, 0.4722], ["Si", 0.1667, 0.6667, 0.4312], ["Si", 0.3333, 0.0, 0.4312], ["Si", 0.1667, 0.1667, 0.4312], ["Si", 0.3333, 0.5, 0.4312], ["Si", 0.5, 0.8333, 0.4312], ["Si", 0.5, 0.3333, 0.4312], ["Si", 0.6667, 0.6667, 0.4312], ["Si", 0.8333, 0.0, 0.4312], ["Si", 0.6667, 0.1667, 0.4312], ["Si", 0.8333, 0.5, 0.4312], ["Si", 0.0, 0.8333, 0.4312], ["Si", 0.0, 0.3333, 0.4312], ["C", 1.0, 0.5, 0.4176], ["C", 0.1667, 0.8333, 0.4176], ["C", 0.0, 0.0, 0.4176], ["C", 0.1667, 0.3333, 0.4176], ["C", 0.3333, 0.6667, 0.4176], ["C", 0.3333, 0.1667, 0.4176], ["C", 0.5, 0.5, 0.4176], ["C", 0.6667, 0.8333, 0.4176], ["C", 0.5, 1.0, 0.4176], ["C", 0.6667, 0.3333, 0.4176], ["C", 0.8333, 0.6667, 0.4176], ["C", 0.8333, 0.1667, 0.4176], ["Si", 1.0, 0.5, 0.3765], ["Si", 0.1667, 0.8333, 0.3765], ["Si", 0.0, 0.0, 0.3765], ["Si", 0.1667, 0.3333, 0.3765], ["Si", 0.3333, 0.6667, 0.3765], ["Si", 0.3333, 0.1667, 0.3765], ["Si", 0.5, 0.5, 0.3765], ["Si", 0.6667, 0.8333, 0.3765], ["Si", 0.5, 1.0, 0.3765], ["Si", 0.6667, 0.3333, 0.3765], ["Si", 0.8333, 0.6667, 0.3765], ["Si", 0.8333, 0.1667, 0.3765], ["C", 0.1667, 0.6667, 0.3628], ["C", 0.3333, 0.0, 0.3628], ["C", 0.1667, 0.1667, 0.3628], ["C", 0.3333, 0.5, 0.3628], ["C", 0.5, 0.8333, 0.3628], ["C", 0.5, 0.3333, 0.3628], ["C", 0.6667, 0.6667, 0.3628], ["C", 0.8333, 0.0, 0.3628], ["C", 0.6667, 0.1667, 0.3628], ["C", 0.8333, 0.5, 0.3628], ["C", 0.0, 0.8333, 0.3628], ["C", 0.0, 0.3333, 0.3628], ["H", 0.1667, 0.6667, 0.3396], ["H", 0.3333, 0.0, 0.3396], ["H", 0.1667, 0.1667, 0.3396], ["H", 0.3333, 0.5, 0.3396], ["H", 0.5, 0.8333, 0.3396], ["H", 0.5, 0.3333, 0.3396], ["H", 0.6667, 0.6667, 0.3396], ["H", 0.8333, 0.0, 0.3396], ["H", 0.6667, 0.1667, 0.3396], ["H", 0.8333, 0.5, 0.3396], ["H", 0.0, 0.8333, 0.3396], ["H", 0.0, 0.3333, 0.3396], ["Si", 0.0044, 0.5002, 0.0015], ["Si", 0.168, 0.8343, 0.0019], ["Si", 0.0008, 0.0001, 0.9998], ["Si", 0.1637, 0.3298, 0.9995], ["Si", 0.3378, 0.6681, 0.0007], ["Si", 0.3262, 0.1619, 0.9992], ["Si", 0.5021, 0.5013, 0.9973], ["Si", 0.669, 0.8378, 0.9966], ["Si", 0.4986, 0.0033, 0.9985], ["Si", 0.6669, 0.333, 0.0083], ["Si", 0.8357, 0.6692, 0.9989], ["Si", 0.8353, 0.1737, 0.9999], ["C", 0.1695, 0.6675, 0.0145], ["C", 0.3335, 0.0012, 0.014], ["C", 0.1658, 0.1663, 0.0142], ["C", 0.335, 0.4989, 0.0127], ["C", 0.5029, 0.8371, 0.0125], ["C", 0.4982, 0.3325, 0.0124], ["C", 0.6675, 0.6686, 0.0119], ["C", 0.8337, 0.0031, 0.0124], ["C", 0.6657, 0.166, 0.0145], ["C", 0.8353, 0.5011, 0.0136], ["C", 0.0004, 0.8331, 0.014], ["C", 0.0015, 0.335, 0.0146], ["Si", 0.1677, 0.6666, 0.055], ["Si", 0.333, 0.9999, 0.0545], ["Si", 0.166, 0.166, 0.0545], ["Si", 0.334, 0.5, 0.0539], ["Si", 0.5007, 0.8341, 0.0538], ["Si", 0.4988, 0.3331, 0.055], ["Si", 0.6665, 0.6679, 0.0534], ["Si", 0.8334, 0.0004, 0.0537], ["Si", 0.6663, 0.1655, 0.0556], ["Si", 0.8342, 0.5007, 0.0555], ["Si", 0.9997, 0.8338, 0.0546], ["Si", 0.0008, 0.3333, 0.0549], ["C", 0.1667, 0.5, 0.0682], ["C", 0.3333, 0.8333, 0.0682], ["C", 0.1667, 1.0, 0.0682], ["C", 0.3333, 0.3333, 0.0682], ["C", 0.5, 0.6667, 0.0682], ["C", 0.5, 0.1667, 0.0682], ["C", 0.6667, 0.5, 0.0682], ["C", 0.8333, 0.8333, 0.0682], ["C", 0.6667, 1.0, 0.0682], ["C", 0.8333, 0.3333, 0.0682], ["C", 0.0, 0.6667, 0.0682], ["C", 0.0, 0.1667, 0.0682], ["Si", 0.1667, 0.5, 0.1094], ["Si", 0.3333, 0.8333, 0.1094], ["Si", 0.1667, 1.0, 0.1094], ["Si", 0.3333, 0.3333, 0.1094], ["Si", 0.5, 0.6667, 0.1094], ["Si", 0.5, 0.1667, 0.1094], ["Si", 0.6667, 0.5, 0.1094], ["Si", 0.8333, 0.8333, 0.1094], ["Si", 0.6667, 1.0, 0.1094], ["Si", 0.8333, 0.3333, 0.1094], ["Si", 0.0, 0.6667, 0.1094], ["Si", 0.0, 0.1667, 0.1094], ["C", 0.1667, 0.6667, 0.1231], ["C", 0.3333, 0.0, 0.1231], ["C", 0.1667, 0.1667, 0.1231], ["C", 0.3333, 0.5, 0.1231], ["C", 0.5, 0.8333, 0.1231], ["C", 0.5, 0.3333, 0.1231], ["C", 0.6667, 0.6667, 0.1231], ["C", 0.8333, 0.0, 0.1231], ["C", 0.6667, 0.1667, 0.1231], ["C", 0.8333, 0.5, 0.1231], ["C", 0.0, 0.8333, 0.1231], ["C", 0.0, 0.3333, 0.1231], ["Si", 0.1667, 0.6667, 0.1641], ["Si", 0.3333, 0.0, 0.1641], ["Si", 0.1667, 0.1667, 0.1641], ["Si", 0.3333, 0.5, 0.1641], ["Si", 0.5, 0.8333, 0.1641], ["Si", 0.5, 0.3333, 0.1641], ["Si", 0.6667, 0.6667, 0.1641], ["Si", 0.8333, 0.0, 0.1641], ["Si", 0.6667, 0.1667, 0.1641], ["Si", 0.8333, 0.5, 0.1641], ["Si", 0.0, 0.8333, 0.1641], ["Si", 0.0, 0.3333, 0.1641], ["C", 1.0, 0.5, 0.1776], ["C", 0.1667, 0.8333, 0.1776], ["C", 0.0, 0.0, 0.1776], ["C", 0.1667, 0.3333, 0.1776], ["C", 0.3333, 0.6667, 0.1776], ["C", 0.3333, 0.1667, 0.1776], ["C", 0.5, 0.5, 0.1776], ["C", 0.6667, 0.8333, 0.1776], ["C", 0.5, 1.0, 0.1776], ["C", 0.6667, 0.3333, 0.1776], ["C", 0.8333, 0.6667, 0.1776], ["C", 0.8333, 0.1667, 0.1776], ["Si", 1.0, 0.5, 0.2188], ["Si", 0.1667, 0.8333, 0.2188], ["Si", 0.0, 0.0, 0.2188], ["Si", 0.1667, 0.3333, 0.2188], ["Si", 0.3333, 0.6667, 0.2188], ["Si", 0.3333, 0.1667, 0.2188], ["Si", 0.5, 0.5, 0.2188], ["Si", 0.6667, 0.8333, 0.2188], ["Si", 0.5, 1.0, 0.2188], ["Si", 0.6667, 0.3333, 0.2188], ["Si", 0.8333, 0.6667, 0.2188], ["Si", 0.8333, 0.1667, 0.2188], ["C", 0.1667, 0.6667, 0.2325], ["C", 0.3333, 0.0, 0.2325], ["C", 0.1667, 0.1667, 0.2325], ["C", 0.3333, 0.5, 0.2325], ["C", 0.5, 0.8333, 0.2325], ["C", 0.5, 0.3333, 0.2325], ["C", 0.6667, 0.6667, 0.2325], ["C", 0.8333, 0.0, 0.2325], ["C", 0.6667, 0.1667, 0.2325], ["C", 0.8333, 0.5, 0.2325], ["C", 0.0, 0.8333, 0.2325], ["C", 0.0, 0.3333, 0.2325], ["H", 0.1667, 0.6667, 0.2557], ["H", 0.3333, 0.0, 0.2557], ["H", 0.1667, 0.1667, 0.2557], ["H", 0.3333, 0.5, 0.2557], ["H", 0.5, 0.8333, 0.2557], ["H", 0.5, 0.3333, 0.2557], ["H", 0.6667, 0.6667, 0.2557], ["H", 0.8333, 0.0, 0.2557], ["H", 0.6667, 0.1667, 0.2557], ["H", 0.8333, 0.5, 0.2557], ["H", 0.0, 0.8333, 0.2557], ["H", 0.0, 0.3333, 0.2557], ["O", 0.1991, 0.4095, 0.7302], ["O", 0.9398, 0.4712, 0.8778], ["La", 0.6544, 0.4515, 0.7334], ["La", 0.02, 0.8782, 0.6777], ["O", 0.6921, 0.4277, 0.7823], ["La", 0.6815, 0.0031, 0.8368], ["O", 0.1484, 0.3181, 0.9648], ["O", 0.3589, 1.0, 0.9087], ["O", 0.5021, 0.1725, 0.7441], ["O", 0.8867, 0.6479, 0.8303], ["O", 0.6914, 0.7798, 0.8455], ["La", 0.2644, 0.4115, 0.7869], ["O", 0.8827, 0.4576, 0.7364], ["O", 0.0052, 0.4815, 0.6304], ["La", 0.8614, 0.4876, 0.6693], ["O", 0.8299, 0.198, 0.9655], ["O", 0.6722, 0.8531, 0.6305], ["O", 0.6687, 0.3253, 0.6324], ["O", 0.5685, 0.9922, 0.6924], ["O", 0.2562, 0.3529, 0.843], ["La", 0.7281, 0.4373, 0.8568], ["Ga", 0.1039, 0.6631, 0.8792], ["O", 0.8557, 0.89, 0.9059], ["La", 0.1216, 0.5917, 0.7346], ["La", 0.4894, 0.2295, 0.9295], ["O", 0.6946, 0.4306, 0.9102], ["O", 0.3921, 0.3439, 0.9004], ["O", 0.3146, 0.2324, 0.7775], ["Ga", 0.6163, 0.1388, 0.7191], ["O", 0.5426, 0.0288, 0.7998], ["La", 0.1141, 0.9324, 0.9263], ["O", 0.0584, 0.3212, 0.9048], ["O", 0.4959, 0.492, 0.6328], ["O", 0.5053, 0.0246, 0.9638], ["O", 0.8314, 0.6732, 0.6336], ["La", 0.1776, 0.4587, 0.6639], ["La", 0.8422, 0.3091, 0.7797], ["O", 0.7426, 0.1139, 0.7423], ["O", 0.103, 0.6535, 0.6862], ["O", 0.043, 0.9192, 0.794], ["La", 0.3402, 0.8412, 0.6684], ["O", 0.0484, 0.9942, 0.7219], ["La", 0.4929, 0.2297, 0.8028], ["Ga", 0.9524, 0.0285, 0.7957], ["O", 0.9479, 0.2933, 0.682], ["O", 0.2516, 0.8092, 0.7616], ["La", 0.9176, 0.0994, 0.9301], ["La", 0.8735, 0.38, 0.924], ["La", 0.4361, 0.6254, 0.8544], ["La", 0.0281, 0.3313, 0.855], ["La", 0.5261, 0.8633, 0.7679], ["O", 0.4189, 0.1635, 0.854], ["La", 0.2958, 0.4617, 0.928], ["La", 0.5213, 0.894, 0.9221], ["La", 0.9493, 0.8784, 0.8587], ["O", 0.4774, 0.893, 0.867], ["La", 0.2373, 0.0212, 0.7485], ["O", 0.0031, 0.9936, 0.9648], ["Ga", 0.3935, 0.5169, 0.72], ["O", 0.6704, 0.8431, 0.9612], ["O", 0.4442, 0.6751, 0.8027], ["O", 0.1742, 0.8276, 0.9661], ["O", 0.0807, 0.499, 0.7859], ["O", 0.2973, 0.1477, 0.6289], ["O", 0.1355, 0.2956, 0.629], ["O", 0.8447, 0.6616, 0.9642], ["O", 0.5068, 0.0081, 0.6314], ["O", 0.1812, 0.8451, 0.8552], ["Ga", 0.1737, 0.6722, 0.95], ["O", 0.1878, 0.596, 0.8495], ["O", 0.7935, 0.645, 0.6939], ["O", 0.1602, 0.8347, 0.6325], ["O", 0.9378, 0.0813, 0.8346], ["O", 0.7851, 0.2724, 0.8312], ["O", 0.7224, 0.1295, 0.9088], ["O", 0.0157, 0.513, 0.9657], ["O", 0.3334, 0.6688, 0.9647], ["O", 0.4996, 0.6695, 0.9059], ["O", 0.5017, 0.4898, 0.9619], ["O", 0.1384, 0.0815, 0.8848], ["La", 0.7516, 0.0859, 0.6586], ["La", 0.967, 0.1535, 0.7233], ["O", 0.6619, 0.292, 0.6934], ["O", 0.9868, 0.7284, 0.8985], ["O", 0.8529, 0.9659, 0.6786], ["La", 0.447, 0.2365, 0.6664], ["Ga", 0.2963, 0.2373, 0.8678], ["Ga", 0.3625, 0.9781, 0.8687], ["O", 0.0136, 0.2007, 0.7756], ["O", 0.2099, 0.6597, 0.9125], ["O", 0.7502, 0.9122, 0.7879], ["O", 0.515, 0.5753, 0.7516], ["La", 0.6922, 0.6593, 0.801], ["O", 0.55, 0.4675, 0.8301], ["O", 0.3291, 0.662, 0.6316], ["O", 0.3171, 0.1568, 0.9642], ["La", 0.6264, 0.6777, 0.6675], ["La", 0.7054, 0.6623, 0.9265], ["La", 0.1197, 0.7177, 0.81], ["O", 0.2785, 0.0073, 0.6897], ["O", 0.3941, 0.6533, 0.6946], ["O", 0.4607, 0.4253, 0.6956]]}, "definitions": "The barrier for holes is the channel's valence edge less the insulator's, and that for electrons is the insulator's conduction edge less the channel's. By our own rule, the glass's valence edge passes over one filled level for every 20 anions, which in oxides usually puts it 0.2 to 0.7 eV under the highest, and with nitrogen can put it further. Its conduction edge passes over up to as many empty levels that are spread over fewer than ten atoms.", "run_times": ["r²SCAN and HSE06 on the channel's crystal (8 atoms): 8 s on 16 vCPUs (Intel Xeon).", "melt, quench and vibrations of the glass with PET-MAD, 6 runs (100 atoms): 1,781 to 2,441 s each on 4 vCPUs (AMD EPYC).", "r²SCAN relaxation of the glass in the DFT code, 6 runs (100 atoms): 227 to 1,000 s each on 16 vCPUs (AMD EPYC, Intel Xeon).", "levels of the glass in the DFT code, once with HSE06 and twice with dielectric-dependent PBE0, 6 runs (100 atoms): 299 to 609 s each on 16 vCPUs (AMD EPYC).", "melt and quench of the insulator on the channel with PET-MAD, 10 runs (270 atoms): 786 to 2,167 s each on 16 vCPUs (AMD EPYC, Intel Xeon).", "r²SCAN relaxation of the stack in the DFT code, 10 runs (366 atoms): 319 to 1,070 s each on 16 vCPUs (AMD EPYC, Intel Xeon)."]}